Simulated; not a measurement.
{"formula": "Pr3Si2S8I", "space_group": "C2/c", "property": "band gap under pressure", "method": {"name": "r²SCAN, from cells of slightly less and more volume with the shape and atoms relaxed, at 0 K", "program": "our DFT code", "known_error": "In our tests of r²SCAN on nine mostly stiff crystals without moments, the gap's dE/d ln V was on average 1.0 eV from the measured one and its dE/dP 7 meV per GPa, though a soft crystal's error per GPa can be many times that; none of those tests used our PAW files with 4f in the core."}, "notes": ["With 4f held in the core, the band edges are those of the other electrons, and the real crystal may have a 4f level between them.", "The slopes leave out spin–orbit coupling, which can change them.", "The remaining notes are on the crystal's structure and ground state.", "Pr is calculated as trivalent, with its 4f electrons held in the core, so their moment and levels are left out. Its PAW file is pslibrary's, regenerated with an added f projector that was set by agreement with VASP.", "The gap in r²SCAN is usually too narrow, but the 4f levels that are left out, above all Pr's and Tb's, can really lie inside a wide gap, and make the real one narrower still.", "The ground state's values with spin–orbit coupling are our DFT code's without it, plus the changes that VASP finds in r²SCAN, since our DFT code can't add it with our PAW files that hold 4f electrons in the core."], "caution": "Some of these results are doubtful; see the notes after them.", "values": {"gap_slope_with_pressure_meV_per_GPa": -7.5, "gap_slope_with_log_volume_eV": 0.38, "least_direct_gap_slope_with_log_volume_eV": null, "hydrostatic_bulk_modulus_GPa": 51.0}, "structure": {"cell": {"a": 16.066, "b": 7.902, "c": 10.925, "beta": 97.8}, "sites": [["Pr", "4e", 0, 0.0963, 0.25], ["Pr", "8f", 0.1981, 0.3778, 0.6818], ["Si", "8f", 0.16, 0.0367, 0.0298], ["S", "8f", 0.0688, 0.1524, 0.5441], ["S", "8f", 0.1455, 0.2435, 0.1471], ["S", "8f", 0.1498, 0.0991, 0.8404], ["S", "8f", 0.2189, 0.4309, 0.4149], ["I", "4e", 0, 0.5129, 0.25]], "relaxed_in": "r²SCAN", "starting_structure": "a measured one from the Crystallography Open Database"}, "ground_state": {"method": "r²SCAN", "program": "our DFT code", "energy_above_hull_meV_per_atom": 0, "band_gap_eV": 2.99, "band_gap_with_spin_orbit_eV": 2.9, "magnetic_order_without_4f_moments": "none"}, "notes_on_the_results": {"notes": ["With 2% less and more volume (steps of 0.02 in ln V), and the shape and atoms relaxed, the pressure changes by +1.09 and −0.96 GPa, which is a bulk modulus of 51.0 GPa. Each 1% of volume changes a by 0.35%, b by 0.35% and c by 0.26%, and the angles too.", "The r²SCAN gap changes by −12 meV when squeezed and by +4 meV when stretched, so dE/d ln V is 0.38 eV and dE/dP is −7.5 meV per GPa. The two sides differ, so that slope is rough.", "The least direct gap changes by −17 meV when squeezed and by +9 meV when stretched. Those make no single slope. The squeezed side alone gives a dE/d ln V of 0.83 eV and the stretched side 0.43, and neither counts as a result.", "A slope of under 1 eV in the volume is within the method's error, so even its sign is unsure."]}, "run_times": {"this_property": ["Our DFT code, r²SCAN relaxation in a fixed cell, 9 runs (28 atoms, 64 k-points): from 26 s (3 steps) to 76 s (5 steps) on 16 vCPUs (AMD EPYC), summing to 5.9 min.", "Our DFT code, r²SCAN single point with band energies, 3 runs (28 atoms, 18 k-points, bands at 31 k-points): 16 to 26 s each on 16 vCPUs (AMD EPYC), summing to 58 s.", "Together these used 1.8 vCPU-hours."]}}